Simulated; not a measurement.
{"material": "amorphous Al₅₈Sr₂₂Hf₂₀ oxide", "nominal_atomic_percent": {"Al": 23.29, "Hf": 8.03, "O": 59.84, "Sr": 8.84}, "how_its_cells_were_made": "The learned potential PET-MAD-S 1.6 cooled 6 melts of about 100 atoms (starting temperature 3600 to 4200 K) at 80 to 92 K/ps, with its pressure corrected to DFT's, to 45% of their starting temperature, and then to 300 K in a few ps. VASP, in r²SCAN+rVV10 without spin, then relaxed each glass's atoms and volume at 0 K. Springs kept the hot anions from pairing. So fast a quench leaves more disorder than a real glass has, and the composition may really crystallise or unmix.", "cell": "Number 1 of 6. One cell's values scatter about the glass's.", "atoms_in_the_cell": {"Al": 24, "Hf": 8, "O": 61, "Sr": 9}, "structure": {"method": "A learned potential's quench, last relaxed in r²SCAN+rVV10 by our DFT code.", "cubic_cell_side_angstrom": 10.84, "positions_angstrom": {"Al": [[2.05, 1.37, 9.63], [10.35, 8.48, 2.25], [1.52, 5.76, 7.6], [9.78, 5.29, 2.6], [3.84, 4.83, 9.66], [10.26, 4.46, 5.87], [9.73, 5.88, 8.7], [2.85, 2.87, 0.97], [4.43, 5.3, 6.68], [4.55, 3.72, 2.69], [0.16, 8.31, 5.76], [8.2, 0.83, 10.61], [7.05, 6.34, 3.53], [7.27, 0.29, 6.35], [8.33, 6.78, 6.26], [9.98, 0.64, 8.24], [4.97, 2.2, 5.37], [2.43, 8.77, 3.06], [8.75, 0.35, 2.57], [9.01, 8.67, 9.77], [4.51, 7.95, 5.38], [8.33, 8.99, 4.24], [4.71, 6.86, 2.76], [9.88, 1.46, 5.5]], "Hf": [[7.31, 8.66, 1.06], [4.98, 2.1, 10.28], [2.06, 10.53, 5.33], [1.11, 9.03, 8.47], [3.86, 7.62, 10.82], [6.17, 7.45, 8.44], [4.51, 10.16, 8.09], [2.17, 10.62, 1.1]], "O": [[2.77, 3.17, 10.01], [4.39, 3.69, 6.01], [9.12, 1.48, 3.89], [3.03, 7.12, 2.6], [1.22, 8.55, 4.41], [1.13, 4.69, 6.22], [5.1, 8.49, 6.95], [9.4, 3.01, 6.2], [3.75, 1.1, 8.89], [3.17, 5.19, 8.0], [4.67, 3.54, 0.94], [6.63, 1.9, 5.89], [5.3, 2.45, 3.63], [5.61, 7.43, 1.34], [3.78, 1.19, 0.93], [1.86, 10.45, 9.95], [0.51, 5.14, 8.91], [8.63, 4.8, 9.5], [2.13, 10.81, 3.18], [4.95, 8.93, 9.58], [8.88, 1.61, 9.19], [0.99, 7.36, 7.04], [3.64, 6.43, 5.59], [0.71, 1.56, 8.47], [0.8, 1.39, 5.28], [2.69, 9.83, 7.26], [5.03, 6.31, 9.73], [3.64, 9.2, 4.47], [5.28, 3.74, 9.23], [3.65, 9.31, 1.44], [10.16, 9.92, 9.02], [9.32, 1.14, 1.13], [7.2, 10.04, 4.99], [1.39, 1.75, 0.63], [7.48, 7.53, 10.15], [7.82, 9.98, 10.32], [5.65, 7.49, 4.1], [5.99, 5.8, 7.3], [10.22, 7.46, 9.28], [3.07, 5.73, 0.18], [2.25, 7.86, 9.62], [8.02, 5.24, 2.43], [7.61, 5.75, 5.06], [10.68, 4.37, 1.44], [2.75, 3.56, 2.64], [9.33, 7.95, 5.32], [7.21, 10.43, 2.11], [3.71, 0.98, 5.62], [0.39, 9.86, 6.53], [6.78, 1.81, 10.81], [9.04, 0.49, 6.7], [9.62, 9.77, 3.26], [10.25, 4.49, 4.12], [7.94, 7.78, 7.62], [6.26, 0.07, 7.75], [10.63, 6.81, 2.68], [9.48, 5.64, 6.94], [5.4, 5.24, 2.99], [1.11, 8.93, 1.68], [9.36, 8.47, 0.79], [7.85, 7.86, 2.95]], "Sr": [[0.43, 2.37, 2.85], [1.79, 5.65, 4.02], [5.01, 10.83, 3.09], [2.33, 2.7, 6.95], [10.4, 3.2, 10.24], [0.78, 6.45, 0.3], [7.65, 3.4, 4.17], [7.4, 3.42, 7.88], [6.81, 5.14, 0.23]]}}, "density": {"method": "The volume that VASP's r²SCAN+rVV10 gave after the learned potential's quench.", "known_error": "It was 4% from the measured density (root mean square) in 45 oxide glasses and dense films.", "g_per_cm3": 5.01}, "thermal_conductivity": {"method": "Calculated by the harmonic theory of Allen and Feldman, in r²SCAN+rVV10 without spin, by our plane-wave PAW DFT code. That relaxed the cell's atoms again at its volume, to 0.003 eV/Å, and found its force constants by perturbation theory, at 500 eV and Γ. They were interpolated to 4×4×4 wavevectors, with the long-ranged forces of the Born charges. A mode's diffusivity sums its couplings to the others by the heat flux, and we gave that sum's delta function a Gaussian's standard deviation of 1.2 meV, which is four spacings of the lower half of the modes. The modes have Bose–Einstein statistics, and the structure is frozen at every temperature. Anharmonicity, the long free paths of sound waves, any electrons' heat and a film's interfaces are left out.", "known_error": "It usually reads low, and it failed its check on films. For about 55 bulk oxide glasses at room temperature, it gave a median 0.8 of the measured value, and 0.65 to 1.1 for eight in ten. About a quarter of those were measured as diffusivities, which we multiplied by our own heat capacities. For 19 oxide and nitride films the median was 0.8 too, but that range was 0.5 to 1.6, and it predicted the changes between one laboratory's films no better than assuming none. In–Zn and In–Ga–Zn oxides read 0.45 to 0.75, and no oxide of Hf or Zr could be checked. Other temperatures are nearly unchecked, and the cold values can be much lower still, as Si₃N₄'s was at 100 K.", "at_300_k_w_per_m_k": 0.879, "along_x_y_and_z_at_300_k_w_per_m_k": [0.823, 0.913, 0.9], "by_temperature_w_per_m_k": {"100 K": 0.4, "150 K": 0.579, "200 K": 0.712, "250 K": 0.809, "300 K": 0.879, "400 K": 0.969, "500 K": 1.02, "600 K": 1.05}}, "dielectric_response": {"method": "Perturbation theory in r²SCAN+rVV10 by our DFT code, on a shifted 2×2×2 mesh, with the ions' part from the harmonic modes at Γ. One soft mode can dominate that part in a cell.", "known_error": "These weren't themselves checked against measurements. In 356 oxide cells both constants were a median 2% above those of a method in VASP, whose static constant erred by about 25% against measured oxides. That one was 1.6 to 1.8 times too high for five of nine films with much La or Zr, and only 0.4 to 0.6 of the four highest measured constants, those of Nb₂O₅, SrTa₂O₆, LaLuO₃ and a bismuth borate.", "electronic_dielectric_constant": 3.21, "static_dielectric_constant": 11.6, "mean_born_charges_e": {"Al": 2.73, "Hf": 4.53, "O": -2.04, "Sr": 2.5}}, "run_times": ["r²SCAN+rVV10 relaxation, perturbation theory with a field and Allen–Feldman sums in our DFT code (102 atoms): 542 s on 16 vCPUs (AMD EPYC)."]}